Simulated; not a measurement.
{"formula": "Ca3(PO4)2", "space_group": "R-3m", "property": "elastic stiffness", "method": {"name": "r²SCAN, from the stresses under strains of about 1% with the atoms relaxed, at 0 K", "program": "dft", "known_error": "In our tests of r²SCAN on semiconductors and insulators without moments, the bulk modulus was typically 6% from the measured one (167 crystals), and the shear modulus 4%, mostly too high (57)."}, "notes": ["The constants are the independent ones, in Voigt's notation, with x along a and y in the plane of a and b.", "The first three moduli are a polycrystal's, as Hill's means of Reuss's and Voigt's bounds, and they give the sound speeds and the Debye temperature. The hydrostatic bulk modulus is a single crystal's, in the limit of zero pressure. The minimum conductivity is Cahill's estimate of what vibrations alone would carry in the same solid fully disordered, at high temperature, and isn't the crystal's.", "An elastically stable crystal can still have unstable vibrations.", "The remaining notes are on the crystal's structure and ground state.", "The measured crystal that matches it was made under high pressure, and may be only metastable at normal pressure.", "A real form can lie above another if it is made at high pressure or temperature. DFT can also misrank two forms, as r²SCAN puts rutile above anatase, and hcp Co above bcc.", "The gap in r²SCAN is typically 20 to 30% too narrow, by our tests."], "structure": {"cell": {"a": 5.245, "c": 18.638}, "sites": [["Ca", "3a", 0, 0, 0], ["Ca", "6c", 0, 0, 0.2032], ["P", "6c", 0, 0, 0.4051], ["O", "6c", 0, 0, 0.3233], ["O", "18h", 0.1602, 0.8398, 0.567]], "relaxed_in": "r²SCAN", "starting_structure": "a measured one from the Crystallography Open Database"}, "values": {"bulk_modulus_GPa": 113, "shear_modulus_GPa": 49.3, "young_modulus_GPa": 129, "poisson_ratio": 0.31, "elastically_stable": true, "elastic_constants_GPa": {"C11": 182, "C12": 72.3, "C13": 67.7, "C33": 249, "C44": 35.1, "C14": -4.3}, "density_g_per_cm3": 3.48, "hydrostatic_bulk_modulus_GPa": 112, "bulk_modulus_bounds_GPa": [112, 114], "shear_modulus_bounds_GPa": [46.7, 52.0], "universal_anisotropy_index": 0.58, "bulk_over_shear_modulus": 2.3, "young_moduli_along_x_y_z_GPa": [144, 144, 213], "linear_compressibilities_along_x_y_z_per_TPa": [3.35, 3.35, 2.19], "longitudinal_sound_speed_km_per_s": 7.17, "transverse_sound_speed_km_per_s": 3.76, "mean_sound_speed_km_per_s": 4.21, "debye_temperature_K": 557, "minimum_lattice_thermal_conductivity_W_per_m_K": 1.6}, "measured": ["The measured bulk modulus is 100.2 GPa, at 300 K, by x-ray diffraction under pressure, on a powder (Zhai et al., American Mineralogist, 2009).", "A bulk modulus that is fitted to volumes under pressure depends on how fast the fit lets it rise with pressure, and can be off by several per cent. At room temperature it also tends to lie below its value at 0 K.", "Measured on Ca3(PO4)2 (β, R3c): Young's modulus 130 GPa (ceramic, fully dense, ultrasonic).", "Measured on Ca3(PO4)2 (hexagonal, R3c): Young's modulus 100 GPa (ceramic).", "Measured: density 3.47 g/cm³ (tuite).", "Measured: density 3.469 g/cm³ (γ (tuite structure), synthetic, X-ray density)."], "ground_state": {"method": "r²SCAN", "program": "dft", "energy_above_hull_meV_per_atom": 15, "magnetic_order": "none"}, "notes_on_the_results": {"notes": ["The remaining notes are on the crystal's structure and ground state.", "The crystal lies 15 meV per atom above another structure of this formula, one from the Materials Project in space group R3."]}, "run_times": {"this_property": ["r²SCAN relaxation in a fixed cell for the elastic constants, 5 runs (13 atoms, 196 k-points): from 5 s (1 step) to 13 s (5 steps) on 16 vCPUs (AMD EPYC), summing to 55 s."]}}